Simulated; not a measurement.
{"formula": "La2Ni2Ga", "space_group": "Cmmm", "property": "orbital make-up of the electronic states", "method": {"name": "r²SCAN, with Löwdin's projections of the states", "program": "our DFT code", "known_error": "In our tests on 61 crystals, our DFT code and VASP agreed within 0.05 eV on a centre and 1 point on a share nine times in ten, but another choice of orbitals often changes a share by 10 to 60% of itself, and typically moves a centre by 0.1 eV, or by 0.3 for an early metal's d and 0.7 for a metal's p."}, "notes": ["Our DFT code projects the states on free atoms' orbitals, made orthogonal by Löwdin's method, and our own script averages over energy, so counts and shares are approximate.", "A shell's centre is the mean energy of the middle 80% of its filled states, over all its element's atoms, and its marks are the means around their 10% and 90% points. Its count includes its share of the bonds, so a formally empty shell has one too.", "Energies are from the Fermi level, and states are counted down to −12 eV, or −17 for La 5d, Ga 4s and Ga 4p. A shell may have gaps between its marks, so its centre is a mean and needn't be a level. Weight in a distant band can pull a mark far out, and the centre too.", "Densities of states are of both spins, and are converged to about 5%, except beside narrow peaks and in dips. Those at the Fermi level are averaged over about 0.1 eV, so beside a steep edge they take in its tail.", "The rest of the states lies in shells that aren't named, such as most elements' outer s, or in no orbital, as between the atoms. Most metals' empty p shells aren't projected on, so their neighbours' counts and shares take in part of that weight.", "The d shell of La is wide enough to take in part of the neighbours' states, so its weight in the filled states and at the Fermi level can be too high.", "The f shell of La is empty in the free atom, so its count is mixed in from other states, and its weight in the filled states and at the Fermi level depends much on the projection."], "caution": "The crystal's structure or ground state is in some doubt; see the notes after the results.", "values": {"filled_shells": {"La 5d": {"electrons_per_atom": 2.3, "centre_eV": -2.21, "lower_mark_eV": -5.1, "upper_mark_eV": -0.4}, "La 4f": {"electrons_per_atom": 0.2, "centre_eV": -1.47, "lower_mark_eV": -3.0, "upper_mark_eV": -0.3}, "Ni 3d": {"electrons_per_atom": 8.9, "centre_eV": -1.82, "lower_mark_eV": -2.6, "upper_mark_eV": -0.9}, "Ga 4s": {"electrons_per_atom": 1.3, "centre_eV": -6.09, "lower_mark_eV": -6.8, "upper_mark_eV": -3.5}, "Ga 4p": {"electrons_per_atom": 2.0, "centre_eV": -1.7, "lower_mark_eV": -3.9, "upper_mark_eV": -0.4}}, "states_at_the_fermi_level_per_eV_per_atom": 0.62, "mean_states_per_eV_per_atom_in_ranges_from_the_fermi_level": {"−1.5 to 0 eV": 1.28, "−0.3 to 0 eV": 0.63, "0 to 0.3 eV": 0.73, "0 to 1.5 eV": 0.85}, "shares_at_the_fermi_level_percent": {"La 5d": 40, "Ni 3d": 22, "Ga 4p": 17, "La 4f": 6, "Ga 4s": 1, "the rest": 15}, "states_at_the_fermi_level_per_eV_per_atom_of_its_element": {"La 5d": 0.61, "La 4f": 0.085, "Ni 3d": 0.35, "Ga 4s": 0.036, "Ga 4p": 0.52}}, "structure": {"cell": {"a": 3.951, "b": 13.929, "c": 3.907}, "sites": [["La", "4i", 0, 0.1292, 0], ["Ni", "4j", 0, 0.3032, 0.5], ["Ga", "2c", 0.5, 0, 0.5]], "relaxed_in": "r²SCAN", "starting_structure": "a calculated one from the Alexandria database"}, "ground_state": {"method": "r²SCAN", "program": "our DFT code", "energy_above_hull_meV_per_atom": 41, "magnetic_order": "none"}, "notes_on_the_results": {"notes": ["Within 1.5 eV of the Fermi level the density of states, per eV and atom and averaged over about 0.1 eV, is highest (2.58) at −1.35 eV. It stays above half of that from −2.78 to −1.07 eV, which reaches beyond those 1.5 eV. Within 1.5 eV of the Fermi level it is lowest (0.62) at −0.05 eV.", "The remaining notes are on the crystal's structure and ground state.", "Another structure of this formula, one from Alexandria in space group C2/c, lies 29 meV per atom below the crystal."]}, "run_times": {"this_property": ["Our DFT code, r²SCAN single point with density of states (5 atoms, 9×9×9 k-mesh, 17×17×17 k-mesh for the density of states): 17 s on 16 vCPUs (AMD EPYC)."]}}